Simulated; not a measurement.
{"material": "amorphous Hf₆₉Al₃₁ oxide", "family": "amorphous high-κ oxides", "design": {"base": "Hf", "second": "Al", "second_percent": 31, "third": null, "third_percent": 0, "fourth": null, "fourth_percent": 0, "nitrogen": 0}, "nominal_atomic_percent": {"Al": 10.9, "Hf": 24.25, "O": 64.85}, "method": "One cell of this glass, which learned potentials quenched from the melt and DFT then relaxed. One cell's values scatter about the glass's. Springs kept the hot anions from pairing. So fast a quench leaves more disorder than a real glass has, and the composition may really crystallise or unmix. VASP then calculated the cells in r²SCAN+rVV10 at one k-point, without spin. A cell counts as relaxed if no force is over 0.15 eV/Å. A learned potential proposes how the ions follow a strain or a field, and directions in which it slides are pinned. That can leave one cell's modulus a fifth too high. The moduli are Voigt's averages, an upper bound. Neighbours are counted within 1.32 times the cation's usual distance to its three nearest anions, and their means are over the cations. The mean bond length averages each kind of bond's median. The formation energy is from the elements' crystals and molecules, whose runs had their own cutoff and k-meshes, with no correction. The electrons' responses are plain r²SCAN's. The spectrum is of independent electrons on a finer mesh, with the empty bands raised by HSE06's shift. Tauc's line is fitted where α is 30,000 to 200,000 per cm, and no gap is given where it ends well below the cells' lowest transitions. The index is at 633 nm, from ε∞ in a finite field, with that spectrum's dispersion.", "check_against_measurements": {"summary": "Against measurements on dense films and bulk glasses of oxides and oxynitrides, this method's mean error, and its root-mean-square error in a change, were: density 1% low and 5% (45 cases); Young's modulus 18% low and 21% (29 cases); index 1% high and 3% (34 cases); dielectric constant κ 3% low and 37% (76 cases); Tauc gap 13% low and 23% (31 cases, and 1 with no value). Over amorphous materials of all sorts, they were 1% high and 2% for 50 bond lengths, and 1% high and 13% for 53 coordination numbers. No formation energy or thermal conductivity was compared.", "properties": {"density": {"bar": "met", "least_change_taken_as_resolved": "12%"}, "Young's modulus": {"bar": "missed, with an error in a change of 21% (23% among films), against a bar of 11% and 64% for predicting no change", "least_change_taken_as_resolved": "26%"}, "refractive index": {"bar": "missed, with an error in a change of 4.1% among films, against a bar of 3.5% and 19% for predicting no change", "least_change_taken_as_resolved": "7%"}, "dielectric constant κ": {"bar": "missed, with an error in a change of 37% (45% among films), against a bar of 15% and 90% for predicting no change", "least_change_taken_as_resolved": "57%"}, "Tauc gap": {"bar": "missed, with an error in a change of 23%, against a bar of 9% and 39% for predicting no change", "least_change_taken_as_resolved": "26%"}, "mean bond length": {"bar": "missed, with an error in a change of 2.7% among films, against a bar of 2% and 22% for predicting no change", "least_change_taken_as_resolved": "4%"}, "mean coordination number": {"bar": "missed, with an error in a change of 13% (15% among films), against a bar of 10% and 69% for predicting no change", "least_change_taken_as_resolved": "17%"}}}, "atoms_in_the_cell": {"Al": 10, "Hf": 24, "O": 63}, "density_g_per_cm3": 8.174, "youngs_modulus_gpa": 166.539, "mean_coordination": 6.059, "mean_bond_length_angstrom": 2.051, "formation_energy_ev_per_atom": -3.586, "static_dielectric_constant": 17.32, "refractive_index": 2.015, "tauc_gap_ev": 5.365, "bulk_modulus_gpa": 128.532, "shear_modulus_gpa": 64.849, "electronic_dielectric_constant": 3.954, "hse06_gap_between_levels_at_gamma_ev": 5.232, "failures": [], "structure_from_the_learned_potential": {"cubic_cell_side_angstrom": 10.436, "positions_angstrom": {"Al": [[5.425, 6.399, 10.036], [0.774, 9.82, 0.247], [7.618, 3.074, 6.813], [2.94, 5.257, 4.88], [0.873, 3.017, 4.682], [4.614, 0.915, 7.386], [1.11, 6.308, 2.689], [6.283, 8.546, 7.6], [0.024, 8.856, 2.957], [2.794, 9.947, 2.959]], "Hf": [[9.611, 1.897, 1.589], [8.683, 0.18, 7.155], [6.208, 5.597, 5.517], [4.366, 9.296, 10.028], [6.426, 1.223, 9.835], [0.907, 4.173, 10.193], [6.01, 3.912, 2.077], [1.688, 1.831, 7.955], [4.734, 6.868, 2.626], [4.359, 3.953, 7.967], [3.13, 7.068, 7.341], [1.365, 9.975, 5.871], [6.799, 1.612, 4.296], [8.541, 6.779, 2.479], [5.174, 9.229, 4.859], [8.865, 4.127, 3.8], [0.154, 5.276, 7.234], [1.975, 7.227, 10.347], [8.937, 7.469, 9.289], [8.607, 7.825, 5.568], [8.049, 4.24, 9.434], [7.514, 9.513, 1.749], [2.658, 1.587, 0.708], [3.554, 1.945, 4.663]], "O": [[8.067, 9.076, 8.388], [0.328, 8.438, 9.681], [4.663, 8.408, 6.664], [3.355, 10.331, 4.831], [2.458, 3.678, 4.238], [2.936, 8.364, 8.928], [8.653, 8.769, 3.35], [7.648, 4.961, 2.23], [7.774, 1.846, 8.3], [8.086, 6.128, 4.471], [3.347, 2.812, 6.68], [4.236, 5.489, 6.154], [1.93, 8.231, 6.368], [10.222, 10.313, 1.655], [1.747, 5.522, 0.994], [1.083, 2.767, 1.244], [2.72, 3.063, 9.56], [8.702, 4.261, 7.53], [10.157, 2.518, 3.468], [5.138, 2.209, 8.463], [10.37, 7.255, 3.856], [1.83, 5.668, 6.195], [6.49, 10.31, 3.416], [3.968, 7.527, 0.673], [8.699, 8.001, 0.801], [5.181, 2.502, 3.447], [7.241, 6.032, 9.733], [6.126, 9.767, 0.436], [4.143, 8.823, 3.048], [8.178, 1.631, 5.809], [6.554, 3.18, 0.142], [2.739, 6.292, 3.465], [1.646, 6.029, 8.724], [10.061, 5.242, 2.527], [0.164, 0.589, 7.488], [5.606, 10.223, 8.336], [4.432, 0.976, 0.084], [9.411, 3.273, 0.123], [7.229, 3.747, 5.073], [9.763, 5.552, 9.535], [1.221, 0.879, 9.818], [6.606, 7.58, 2.099], [1.245, 9.72, 3.806], [5.136, 5.383, 1.081], [2.937, 1.296, 2.737], [4.261, 5.713, 8.875], [7.025, 6.997, 6.755], [0.661, 3.544, 8.183], [5.605, 7.343, 4.493], [2.472, 9.851, 0.992], [10.223, 4.226, 5.369], [0.965, 7.845, 1.702], [7.125, 9.383, 6.018], [5.225, 5.081, 3.639], [9.596, 7.044, 7.195], [1.485, 1.658, 5.559], [6.224, 4.185, 7.283], [8.049, 0.838, 0.715], [5.314, 1.145, 5.733], [2.955, 0.336, 7.476], [9.765, 9.482, 5.782], [5.63, 7.91, 9.154], [7.827, 2.515, 2.753]]}}, "structure_relaxed_by_dft": {"cubic_cell_side_angstrom": 10.415, "positions_angstrom": {"Al": [[5.408, 6.41, 10.036], [0.749, 9.782, 0.266], [7.607, 3.071, 6.789], [2.975, 5.242, 4.858], [0.879, 3.009, 4.68], [4.593, 0.965, 7.359], [1.097, 6.302, 2.679], [6.276, 8.539, 7.583], [0.007, 8.839, 2.963], [2.78, 9.925, 2.957]], "Hf": [[9.593, 1.903, 1.577], [8.661, 0.182, 7.135], [6.212, 5.592, 5.512], [4.345, 9.305, 9.968], [6.414, 1.214, 9.815], [0.9, 4.178, 10.171], [5.98, 3.893, 2.07], [1.668, 1.805, 7.954], [4.714, 6.855, 2.622], [4.345, 3.947, 7.97], [3.129, 7.044, 7.32], [1.361, 9.953, 5.864], [6.801, 1.593, 4.281], [8.501, 6.759, 2.464], [5.169, 9.217, 4.851], [8.853, 4.122, 3.802], [0.164, 5.262, 7.216], [1.978, 7.216, 10.33], [8.913, 7.441, 9.256], [8.6, 7.812, 5.549], [8.011, 4.217, 9.389], [7.494, 9.49, 1.733], [2.638, 1.584, 0.708], [3.566, 1.937, 4.64]], "O": [[8.046, 9.068, 8.371], [0.32, 8.409, 9.654], [4.66, 8.378, 6.645], [3.342, 10.316, 4.834], [2.468, 3.665, 4.241], [2.922, 8.337, 8.901], [8.613, 8.733, 3.351], [7.603, 4.947, 2.259], [7.763, 1.863, 8.28], [8.073, 6.106, 4.47], [3.42, 2.748, 6.655], [4.248, 5.469, 6.157], [1.925, 8.204, 6.344], [10.181, 10.289, 1.673], [1.735, 5.521, 1.01], [1.085, 2.776, 1.245], [2.722, 3.06, 9.545], [8.705, 4.254, 7.486], [10.153, 2.518, 3.46], [5.152, 2.22, 8.459], [10.341, 7.235, 3.849], [1.862, 5.632, 6.189], [6.48, 10.274, 3.403], [3.974, 7.525, 0.668], [8.686, 7.986, 0.793], [5.181, 2.483, 3.429], [7.217, 6.017, 9.731], [6.102, 9.756, 0.428], [4.126, 8.806, 3.056], [8.181, 1.637, 5.788], [6.533, 3.174, 0.152], [2.726, 6.294, 3.464], [1.638, 5.998, 8.724], [10.026, 5.234, 2.501], [0.162, 0.561, 7.484], [5.588, 10.22, 8.297], [4.41, 0.978, 0.059], [9.39, 3.267, 0.101], [7.195, 3.73, 5.059], [9.726, 5.53, 9.489], [1.18, 0.874, 9.817], [6.577, 7.556, 2.061], [1.234, 9.706, 3.803], [5.103, 5.368, 1.087], [2.928, 1.287, 2.729], [4.253, 5.718, 8.865], [7.021, 6.994, 6.755], [0.675, 3.533, 8.162], [5.621, 7.331, 4.474], [2.457, 9.832, 0.99], [10.22, 4.232, 5.353], [0.96, 7.851, 1.699], [7.115, 9.38, 6.001], [5.176, 5.064, 3.656], [9.595, 7.037, 7.175], [1.478, 1.663, 5.58], [6.236, 4.188, 7.31], [8.036, 0.836, 0.702], [5.322, 1.12, 5.704], [2.953, 0.328, 7.491], [9.739, 9.476, 5.756], [5.626, 7.909, 9.133], [7.83, 2.503, 2.746]]}}, "run_times": ["melt and quench on the learned potential PET-MAD-S 1.6 (with VASP's single points, to correct its pressure), 6 runs (97 to 102 atoms): 4,498 to 11,721 s each on 4 vCPUs (AMD EPYC).", "r²SCAN+rVV10 relaxation in VASP, 6 runs (97 to 102 atoms): 195 to 548 s each on 16 vCPUs (AMD EPYC).", "r²SCAN response to a field in VASP, 4 runs (97 to 102 atoms): 680 to 2,172 s each on 16 vCPUs (AMD EPYC, Intel Xeon).", "r²SCAN+rVV10 force constants in VASP, 4 runs (97 to 102 atoms): 450 to 761 s each on 16 vCPUs (AMD EPYC, Intel Xeon).", "r²SCAN+rVV10 elastic constants in VASP, 6 runs (97 to 102 atoms): 684 to 2,254 s each on 16 vCPUs (AMD EPYC, Intel Xeon).", "HSE06 levels in VASP, 4 runs (97 to 102 atoms): 152 to 263 s each on 16 vCPUs (AMD EPYC, Intel Xeon).", "r²SCAN optical spectrum in VASP, 4 runs (97 to 102 atoms): 457 to 1,112 s each on 16 vCPUs (AMD EPYC)."]}